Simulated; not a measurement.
{"formula": "LaAg7Al5", "space_group": "Imm2", "property": "optical response and colour of a metal", "method": {"name": "r²SCAN", "program": "dft", "known_error": "In our tests on 21 metals, its reflectance near 633 nm missed the measured one by 4 percentage points in the median, but by 19 to 28 in copper, TiN and AuAl₂, and in an earlier test by 38 in VN."}, "notes": ["The spectrum is that of independent particles, without local fields or spin–orbit coupling. The free electrons' damping isn't calculated, but taken as 0.1 eV. The transitions between bands are smeared by 0.1 eV, and their lifetimes, which would smooth peaks and dips, are left out.", "A reflectance is a flat surface's at normal incidence, and the colour is that of its mirror reflection in daylight. They and ε are means over polarisations. The film is free-standing and has that mean ε, and the sunlight is AM1.5G. The sphere is far smaller than the wavelength, and a value for a range is a mean over photon energy.", "r²SCAN puts the filled d bands of Ag too high, so any transitions from them begin too low, in a true metal by some tenths of an eV. r²SCAN misplaces the f levels of La, so the transitions from or to them are unreliable.", "The lowest plasmon is taken as the first energy at which ε₁ rises through zero with an ε₂ under 2, or under 5 if that zero is sharp. The strongest peak of energy loss can lie far higher. Over 8 eV ε₁ often grazes zero, so the plasmon can be many eV wide, and another zero could have counted. Its energy hasn't been tested against measurement."], "structure": {"cell": {"a": 5.376, "b": 9.38, "c": 9.26}, "sites": [["La", "2a", 0, 0, 0], ["Ag", "2a", 0, 0, 0.34], ["Ag", "2a", 0, 0, 0.65], ["Ag", "2b", 0, 0.5, 0.2756], ["Ag", "4d", 0, 0.2887, 0.5048], ["Ag", "4d", 0, 0.3473, 0.9945], ["Al", "2b", 0, 0.5, 0.7279], ["Al", "8e", 0.2483, 0.2541, 0.2509]], "relaxed_in": "r²SCAN", "starting_structure": "a calculated one from the Alexandria database"}, "values": {"unscreened_plasma_energy_of_free_electrons_eV": 3.78, "least_unscreened_plasma_energy_over_polarisations_eV": 3.6, "polarisation_of_plasmon_and_onset": "along a", "lowest_plasmon_eV": 10.7, "interband_onset_eV": null, "reflectance_percent": {"450 nm": 59, "550 nm": 64, "633 nm": 66, "650 nm": 66}, "permittivity_at_633_nm": {"ε1": -11, "ε2": 23}, "interband_ε2": {"0.5 eV": 73, "0.75 eV": 69, "1 eV": 59, "1.25 eV": 42, "1.5 eV": 33, "2 eV": 22, "3 eV": 11, "5 eV": 5.2}, "plasmonic_quality_−ε1/ε2_at_633_nm": 0.48, "colour_CIELAB": {"L*": 84, "a*": -1, "b*": 4, "C*": 4}, "sunlight_absorbed_by_an_opaque_piece_percent": 33, "daylight_through_a_10_nm_film_percent": 21, "width_of_hyperbolic_range_eV": 0.0, "absorption_of_a_small_sphere_in_water_um2_per_um3": {"400 to 700 nm": 16, "700 to 1350 nm": 3.7}, "mean_interband_ε2_from_800_to_2500_nm": 54}, "ground_state": {"method": "r²SCAN", "program": "dft", "energy_above_hull_meV_per_atom": 0, "magnetic_order": "none"}, "notes_on_the_results": {"notes": ["The free electrons' plasma energy is 3.78 eV (4.0 along a, 3.7 along b and 3.6 along c). The plasmon is given for light polarised along a, where the crystal conducts best. With the transitions between bands, the lowest plasmon lies at 10.70 eV, where that polarisation's ε₁ rises through zero and ε₂, with the free electrons' part, is 1.6.", "For light polarised along a, the ε₂ of the transitions between bands is already over 1 at 0.3 eV, the lowest energy that is looked at, so no onset is given. A clear window, in which it stays under 1 just above the plasmon, is looked for only where the plasmon lies under 5 eV.", "At 633 nm, depending on the polarisation, it reflects 69% along a, 67% along b and 62% along c, a contrast of 7 points.", "The absorption of a small sphere of it in water has no strong, clear peak between 0.5 and 5 eV, but rises to 102 μm² per μm³ by 5 eV. The sphere's plasmon needs ε₁ near −3.5 and a small ε₂.", "From 0.53 eV to 0.83 eV, ε₁ is negative for one polarisation and positive for another. But to count as hyperbolic it has to be larger in size than ε₂ in both, and no such range is 0.05 eV wide. Within that stretch it comes nearest at 0.64 eV, where ε is −9.6 + 73i along a, −2.2 + 79i along b and 10 + 77i along c."]}, "run_times": {"this_property": ["r²SCAN single point with independent-particle optics (13 atoms, 256 k-points, 128-point k-mesh for the optics, 162 bands, k·p interpolation between the k-points): 2.4 min on 4 vCPUs (AMD EPYC)."]}}